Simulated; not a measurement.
{"material": "A free film of polar orthorhombic (Pca2₁) HfO2 with (101) faces, 8 layers of cations thick, at +3% biaxial strain, bare", "series": ["A free film of polar orthorhombic (Pca2₁) HfO2 with (101) faces, 8 layers of cations thick, bare. What changes is the strain.", "A free film of HfO2 with faces that come from the fluorite cube's {110}, 8 layers of cations thick, at +3% biaxial strain, bare. What changes is the phase and its face.", "A free film of a compound in the phase polar orthorhombic (Pca2₁) with (101) faces, 8 layers of cations thick, at +3% biaxial strain, bare. What changes is the compound.", "A free film of polar orthorhombic (Pca2₁) HfO2 with (101) faces, 8 layers of cations thick, at +3% biaxial strain. What changes is what cancels the polarisation's bound charge."], "method": "Plane-wave PAW DFT in VASP 6.6.1, with static nuclei and a 600 eV cutoff, on a neutral periodic film of Hf16O32 with 14 Å of vacuum and a dipole correction. It was cut from the crystal's r²SCAN+rVV10 structure (indexed on a cell of 5.225, 5.015 and 5.038 Å at 90.0°, 90.0° and 90.0°), with a face of 5.165 × 7.476 Å at 90.0°. Energies are on a 2×1 k-mesh that is shifted off Γ. Levels are on a 2×2 one with Γ, which can miss a band's edge, and so are HSE06's energies, as differences from r²SCAN+rVV10's. One-shot HSE06 is HSE06's energy and levels on r²SCAN+rVV10's orbitals, without self-consistency. There is no vibrational energy, substrate or electrode. The learned potential PET-MAD, with an electrostatic term of ours, relaxed 489 arrangements of a face on 1 cut between the layers of cations, with the inside held, and then 41 whole films. It also relaxed 29 starts made from the forms that like films take at another thickness or strain, in a smaller cell or in a like compound. With steps from PET-MAD, r²SCAN+rVV10 relaxed 8 structures, and this is the lowest that keeps the phase. The others ended -0.33, -0.33, -0.34, -0.37, +0.55, +0.58 and -0.97 eV from it. No larger cell was searched, and no other phase unless this film or a like one fell into it. Every atom was free, with no symmetry. The other functionals' values are single points on that structure and on its crystal's. By our own marks, a film keeps its phase if at most a twentieth of its middle layers' bonds break, as few are new, and as vectors they lie within 0.35 Å of the crystal's on average. A bond that moves by over 1.2 Å counts as broken.", "known_errors": ["r²SCAN+rVV10's bare surface energies, as means over Wulff shapes, against 17 measured on oxides, nearly all by calorimetry on powders: 28% off on average (our mark is 25%), and 7 are too large in size; the changes between them are 79% off (mark 50%), and 37 of 49 go the right way. This missed our marks. The measurements disagree too: monoclinic ZrO2 has 3.45 J/m² by its heat of solution (Radha et al., 2009), and 1.93 by that of adsorbing water (Drazin and Castro, 2015).", "r²SCAN+rVV10's shifts of the outer atoms, against 18 from diffraction on TiO2, Al2O3, MgO and ZnO: 64% off on average (our mark is 40%), and 12 are too large in size; 16 of 18 have the right sign. This missed our marks.", "The crystals' ionisation energies in HSE06, one-shot or self-consistent, against 9 from photoemission on oxides and GaN: 7% off on average (our mark is 10%), and 3 are too large in size; the changes between them are 71% off (mark 50%), and 24 of 27 go the right way. This missed our marks.", "A search with twice the effort, from another seed, found a lower form, by over 0.02 J/m², in 0 of 40 bare films that keep their phase. The largest gain was 0.00 J/m², or 0% of their mean surface energy.", "The records give the forms so found, but a film with no such start may have missed as much.", "In PBEsol, Quantum ESPRESSO's energies for each area differ from VASP's by 1.1% on average, in 82 of our bare films.", "On average over the 348 of our bare HfO2 films that had both, one-shot HSE06 differs from self-consistent HSE06 by 0.3% in the energy for each area, +0.05 eV (+0.6%) in the ionisation energy and +0.13 eV (+2.5%) in the gap.", "Another code, our DFT code, with its own PAW files, puts the polar, antipolar and tetragonal crystals' r²SCAN+rVV10 energies over the monoclinic's within 2.1 meV per cation of VASP's, and within 3.5%."], "doubts": ["Some of these results are doubtful; see the notes after them."], "thickness_at_the_crystal's_density_nm": 1.42, "r²SCAN+rVV10_phase": "Of the 81 bonds that its middle has as cut, it has broken 0, and it has made 2 new. As vectors they lie 0.27 Å from the crystal's. The coordination there is 6.5. So it keeps its phase. It is only metastable, as another film that was found lies 0.97 eV a cell (61 meV per cation) lower in r²SCAN+rVV10, at the same lattice. Of the 81 bonds that that one's middle has as cut, it has broken 13, and it has made 8 new. As vectors they lie 0.67 Å from the crystal's. The coordination there is 6.6. So it has left its phase, as it was cut. Of the compound's crystals that we calculated, each turned and strained to fit, the nearest to its middle is polar orthorhombic (Pca2₁), with the atoms a root-mean-square 0.11 Å off, and the next is rhombohedral (R3), at 0.30 Å. So it may be the same phase turned or shifted.", "energies": {"about": "The film's energy over that of its crystal under the same strain, for the area of its two faces, so it's their mean.", "excess_energy_J_per_m2": {"r²SCAN+rVV10": 2.135, "r²SCAN": 1.889, "PBEsol": 1.746, "LDA": 1.919, "one-shot HSE06": 1.712, "HSE06": 1.705, "spread_as_percent_of_the_main_value": 20}, "the_compound's_usual_phase": "monoclinic (P2₁/c)", "the_film's_energy_over_that_phase's_crystal_meV_per_cation": {"r²SCAN+rVV10": 757.7, "r²SCAN": 688.0, "PBEsol": 650.0, "LDA": 727.0, "one-shot HSE06": 649.4, "HSE06": 647.7}, "its_own_crystal's_part_of_that_meV_per_cation": {"r²SCAN+rVV10": 114.6, "r²SCAN": 118.9, "PBEsol": 124.1, "LDA": 149.0, "one-shot HSE06": 133.7, "HSE06": 134.2}}, "r²SCAN+rVV10_stress": {"about": "The film's stress beyond its crystal's, as the mean of its two faces. It's positive where a face would shrink, and x is along the cell's first axis.", "excess_stress_N_per_m": {"xx": -6.15, "yy": -2.77, "xy": -0.31}, "the_crystal's_own_GPa": {"xx": 12.45, "yy": 8.34, "xy": 0.04}}, "r²SCAN+rVV10_polarisation": {"the_crystal's_bound_charge_by_formal_charges": "0.81 e on each face of the cell (33 μC/cm²), positive on the bottom", "cations'_mean_shift_against_the_anions_along_x_y_and_the_normal_A": {"in_the_crystal": [0.0, -0.179, -0.179], "in_the_film's_middle": [-0.007, -0.124, -0.023]}, "about_that_shift": "The film's is the crystal's, plus the mean change in each middle cation's offset from the centre of the 8 anions that are its nearest in the unstrained crystal.", "that_shift_in_the_middle_along_the_crystal's_as_percent_of_it": 41}, "levels_eV": {"the_top's_vacuum_over_the_bottom's": {"r²SCAN+rVV10": 1.45, "r²SCAN": 1.46, "PBEsol": 1.31, "LDA": 1.3, "HSE06": 1.54}, "about_the_edges": "Against the vacuum beside each face. The film's own edges are its last filled and first empty levels, wherever in the film they lie. The crystal's edges are those of the bulk, placed by the mean potential at the middle layers' cations, so they leave out surface states and confinement.", "the_film's_own_edges": {"r²SCAN+rVV10": {"top": {"ionisation_energy": 6.49, "electron_affinity": 3.22}, "bottom": {"ionisation_energy": 5.04, "electron_affinity": 1.77}, "gap": 3.27}, "one-shot HSE06": {"top": {"ionisation_energy": 7.24, "electron_affinity": 3.0}, "bottom": {"ionisation_energy": 5.79, "electron_affinity": 1.55}, "gap": 4.24}, "HSE06": {"top": {"ionisation_energy": 7.19, "electron_affinity": 3.14}, "bottom": {"ionisation_energy": 5.65, "electron_affinity": 1.59}, "gap": 4.05}}, "the_crystal's_edges": {"r²SCAN+rVV10": {"top": {"ionisation_energy": 7.3, "electron_affinity": 2.52}, "bottom": {"ionisation_energy": 5.85, "electron_affinity": 1.07}, "gap": 4.78}, "one-shot HSE06": {"top": {"ionisation_energy": 8.04, "electron_affinity": 2.02}, "bottom": {"ionisation_energy": 6.59, "electron_affinity": 0.56}, "gap": 6.03}, "HSE06": {"top": {"ionisation_energy": 8.04, "electron_affinity": 2.11}, "bottom": {"ionisation_energy": 6.5, "electron_affinity": 0.57}, "gap": 5.93}}}, "r²SCAN+rVV10_structure": {"about": "Coordinations are Hoppe's effective ones, with their weighted bond lengths. An anion's charge is Bader's, with its hydrogens'. A face's anions are those down to 1.2 Å under its outer layer of cations.", "space_group_within_0.05_A": "P1", "its_cut_leaves_two_like_faces": false, "the_crystal": {"coordination": 6.6, "bond_A": 2.144, "bader_charge_e": 2.67, "anions": ["4 O on 3 cations at 2.11 Å, -1.33 e", "4 O on 4 cations at 2.20 Å, -1.34 e"]}, "layers_of_cations_from_the_top": {"coordination": [4.6, 5.6, 6.9, 6.3, 6.3, 6.5, 6.3, 4.8], "bond_A": [2.032, 2.088, 2.157, 2.127, 2.119, 2.127, 2.119, 2.032], "bader_charge_e": [2.57, 2.62, 2.68, 2.66, 2.66, 2.65, 2.64, 2.55]}, "spacings_between_them_A": [1.631, 1.74, 1.791, 1.794, 1.625, 2.066, 1.231], "their_changes_from_the_crystal's_percent": [-7.8, -1.7, 1.2, 1.4, -8.2, 16.8, -30.4], "each_face's_anions_and_any_foreign_ones_inside": {"top": ["3 O on 2 cations at 1.97 Å, -1.24 e", "1 O on 3 cations at 2.16 Å, -1.34 e"], "bottom": ["2 O on 2 cations at 2.00 Å, -1.27 e", "2 O on 3 cations at 2.12 Å, -1.32 e"]}, "cell_A": [[5.165, 0.0, 0.0], [0.0, 7.476, 0.0], [0.0, 0.0, 27.3]], "fractional_positions": {"O": "0.7865 0.9706 0.7431; 0.0650 0.5710 0.7203; 0.5667 0.4774 0.7190; 0.3236 0.0710 0.7140; 0.8980 0.1903 0.6595; 0.4886 0.7535 0.6589; 0.9745 0.8081 0.6507; 0.4319 0.2786 0.6436; 0.9661 0.4960 0.6102; 0.5102 0.9868 0.5923; 0.4935 0.5372 0.5830; 0.0197 0.0805 0.5773; 0.0596 0.7550 0.5440; 0.4691 0.2477 0.5284; 0.9406 0.3605 0.5207; 0.5462 0.7854 0.5179; 0.9891 0.0140 0.4707; 0.5169 0.5019 0.4640; 0.0546 0.6199 0.4546; 0.4906 0.0374 0.4543; 0.0474 0.2923 0.4184; 0.4832 0.7523 0.3988; 0.5330 0.2961 0.3895; 0.9420 0.8725 0.3855; 0.9702 0.5451 0.3431; 0.4860 0.0174 0.3375; 0.0193 0.1440 0.3286; 0.4689 0.5404 0.3267; 0.9717 0.8179 0.2786; 0.4511 0.7963 0.2653; 0.4422 0.2558 0.2648; 0.9207 0.4063 0.2569", "Hf": "0.6446 0.2058 0.7141; 0.7674 0.7317 0.7135; 0.2699 0.5271 0.6617; 0.2186 0.0245 0.6465; 0.7435 0.2794 0.5907; 0.7391 0.7506 0.5900; 0.2817 0.9977 0.5265; 0.2512 0.5259 0.5231; 0.7230 0.2645 0.4638; 0.7549 0.7910 0.4543; 0.2798 0.5117 0.3996; 0.2153 0.0602 0.3994; 0.6921 0.7779 0.3316; 0.7159 0.3118 0.3161; 0.2575 0.0298 0.2791; 0.1724 0.5827 0.2784"}}, "notes_on_the_results": {"doubts": ["By formal charges, the crystal's polarisation and any moved ions leave over 11 μC/cm² on each face. So its energy and stress include those of the field and the changed polarisation throughout it, and aren't its faces' own.", "Any faces with which it leaves its phase are passed over, so its faces needn't be those that it has at other thicknesses.", "No barrier towards the lower film was calculated, so this one may only rest on a shoulder on the way there."]}, "run_times": ["a crystal's r²SCAN+rVV10 relaxation in VASP, with steps from PET-MAD, 6 runs (12 atoms): 264 to 519 s each on 8 vCPUs (AMD EPYC).", "a crystal's r²SCAN+rVV10 relaxation in VASP, with steps from PET-MAD, 4 runs (12 to 24 atoms): 415 to 663 s each on 16 vCPUs (AMD EPYC, Intel Xeon).", "a search of the faces with the learned potential PET-MAD, 2 runs (48 atoms): 313 to 506 s each on 16 vCPUs (AMD EPYC, Intel Xeon).", "a film's r²SCAN+rVV10 relaxation in VASP, with steps from PET-MAD, 8 runs (48 atoms): 407 to 1,608 s each on 16 vCPUs (AMD EPYC, Intel Xeon).", "relaxations with the learned potential PET-MAD, 4 runs (48 atoms): 57 to 125 s each on 8 vCPUs (AMD EPYC, Intel Xeon).", "a film's single points in VASP, in r²SCAN+rVV10, r²SCAN, PBEsol and the LDA, with Bader's charges by critic2 (48 atoms): 640 s on 16 vCPUs (Intel Xeon).", "a film's one-shot HSE06 single point in VASP, after one in r²SCAN+rVV10 (48 atoms): 628 s on 16 vCPUs (Intel Xeon).", "a film's HSE06 single point in VASP, after one in r²SCAN+rVV10 (48 atoms): 3,843 s on 32 vCPUs (Intel Xeon).", "a crystal's single points in VASP, in r²SCAN+rVV10, r²SCAN, PBEsol and the LDA, with Bader's charges by critic2, 3 runs (12 atoms): 183 to 257 s each on 8 vCPUs (AMD EPYC).", "a crystal's one-shot HSE06 single point in VASP, after one in r²SCAN+rVV10, 4 runs (12 atoms): 124 to 227 s each on 8 vCPUs (AMD EPYC).", "a crystal's HSE06 single point in VASP, after one in r²SCAN+rVV10, 4 runs (12 atoms): 546 to 751 s each on 32 vCPUs (AMD EPYC).", "a crystal's single points in VASP, in r²SCAN+rVV10, r²SCAN, PBEsol and the LDA, with Bader's charges by critic2 (12 atoms): 176 s on 16 vCPUs (AMD EPYC)."]}